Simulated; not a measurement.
{"material": "amorphous Ti₀.₈Si₀.₂O₁.₇₁N₀.₁₉ on 4H-SiC", "family": "amorphous insulators on GaN and silicon carbide", "design": {"channel": "4H-SiC", "host": "Ti", "guest": "Si", "share": 0.2, "nitrogen": 0.1}, "what": "one cell of amorphous Ti₀.₈Si₀.₂O₁.₇₁N₀.₁₉", "formula": "Ti28N6O61Si7", "method": "Quenched from the melt with the learned potential PET-MAD, which also gave the vibrations, and relaxed with its cell in r²SCAN (our DFT code). The gap with vibrations is from one snapshot, so its difference from the gap at rest is noisy. A gap is at Γ. It passes over one filled level for every 20 anions, and up to as many empty ones that are spread over fewer than ten atoms. The number of empty levels that are passed over is 0 in r²SCAN, 0 in HSE06, and in dielectric-dependent PBE0 0 at rest and 2 in the snapshot. So those four gaps may not all end on the same level. With no empty level passed over in each, and the same filled ones, the gaps would be 2.80, 3.81, 4.63 and 4.24 eV. Our DFT code is version 0.2.0, and VASP is version 6.6.1, in our patched build r10. PET-MAD gives forces in two ways, as the gradient of its energy and by a quicker direct prediction, which needn't agree with it. This cell was quenched with the gradient, and the glasses in the method's own check against measurements with the direct forces. The optical permittivity is from r²SCAN in VASP.", "check_against_measurements": {"summary": "Barriers for holes were compared with 18 photoemission values from three groups, mostly of simple oxides on GaN. A change of insulator within one group's values was 0.63 eV off, against 1.03 eV for predicting no change, but among the metal oxides alone it was hardly better than predicting no change. Barriers for electrons failed the same check (1.6 eV off, no better than no change), and oxynitrides, the interface's own dipole and the other properties are unchecked.", "properties": {"barrier for holes": {"bar": "missed, with an error in a change of 0.63 eV, where 0.5 was allowed and predicting no change gives 1.03", "least_change_taken_as_resolved": "0.65 eV"}}, "failed": {"barrier for electrons": "an error in a change of 1.63 eV, against a bar of 0.50 and 1.60 for predicting no change"}}, "known_limit": "Against 12 measured cases on GaN and SiC, ten of this method's conduction edges were within about 0.8 eV, as often high as low. MgO's was about 3 eV too low, and that of an oxide of Al and Ti 1.5 eV too high. So a change in the barrier for electrons between insulators was no better than predicting none.", "caveats": ["By our own rule, a cell is partly crystallised if its cations' strongest Bragg peak is over half a perfect crystal's. Glassy ones have 0.15 to 0.4 of it, and some lie between.", "The hybrid's gaps of these glasses can miss those of real films by about 2 eV either way. Silica's is 9.9 eV against a measured 8.9 (Afanas'ev and Stesmans, 2000), and MgO's barriers on GaN are 2.3 eV for holes and 0.1 for electrons, against a measured 1.2 and 2.8 (Supardan and colleagues, 2019)."], "quench_ps": 13.8, "partly_crystallised": false, "density_g_cm3": 2.943, "optical_permittivity_zz": 3.894, "gap_ev": {"r2scan": 2.801, "hse06": 3.811, "dielectric_dependent_pbe0": 4.631, "dielectric_dependent_pbe0_with_vibrations": 4.563}, "cations": {"Si": {"anions_around": 4.0, "median_bond_angstrom": 1.626}, "Ti": {"anions_around": 4.821, "median_bond_angstrom": 1.881}}, "largest_force_left_ev_angstrom": 0.53, "structure_from_learned_potential": {"lattice_angstrom": [[11.413, 0.0, 0.0], [0.0, 11.413, 0.0], [0.0, 0.0, 11.413]], "sites_fractional": [["Si", 0.244, 0.8733, 0.5009], ["Ti", 0.0239, 0.9504, 0.3333], ["O", 0.9857, 0.7197, 0.0788], ["O", 0.0891, 0.5024, 0.1071], ["Ti", 0.0864, 0.4763, 0.781], ["O", 0.0015, 0.5368, 0.8912], ["O", 0.7594, 0.726, 0.3533], ["Ti", 0.0572, 0.668, 0.2263], ["O", 0.9702, 0.7179, 0.6685], ["O", 0.5781, 0.4827, 0.9207], ["Si", 0.8283, 0.265, 0.0964], ["N", 0.896, 0.5705, 0.2186], ["O", 0.5472, 0.8074, 0.396], ["Ti", 0.8892, 0.5929, 0.6197], ["Ti", 0.1715, 0.4258, 0.2213], ["Ti", 0.695, 0.5795, 0.8527], ["Ti", 0.6881, 0.0237, 0.0735], ["O", 0.199, 0.2609, 0.138], ["O", 0.119, 0.0409, 0.244], ["O", 0.5415, 0.5192, 0.1769], ["Ti", 0.3236, 0.7654, 0.0838], ["O", 0.8995, 0.3369, 0.445], ["O", 0.5688, 0.3154, 0.3592], ["O", 0.5529, 0.9166, 0.6354], ["O", 0.4485, 0.1814, 0.215], ["O", 0.2028, 0.7148, 0.1632], ["O", 0.3387, 0.2898, 0.7818], ["N", 0.3279, 0.4275, 0.2744], ["Si", 0.6763, 0.7888, 0.4506], ["O", 0.858, 0.3891, 0.0302], ["Ti", 0.5574, 0.1406, 0.3277], ["Ti", 0.474, 0.3438, 0.8381], ["N", 0.1314, 0.5434, 0.3409], ["Ti", 0.8708, 0.78, 0.9912], ["Ti", 0.9317, 0.529, 0.0556], ["O", 0.8974, 0.5736, 0.4559], ["O", 0.9573, 0.2066, 0.1296], ["O", 0.1911, 0.4213, 0.5139], ["N", 0.935, 0.0755, 0.4375], ["Ti", 0.2972, 0.5042, 0.4132], ["Ti", 0.7362, 0.3491, 0.3684], ["O", 0.1882, 0.0626, 0.8318], ["O", 0.7802, 0.5432, 0.7246], ["O", 0.0032, 0.4816, 0.6311], ["Ti", 0.4728, 0.5146, 0.0394], ["O", 0.5501, 0.2101, 0.8662], ["O", 0.7962, 0.6303, 0.9689], ["O", 0.8851, 0.9542, 0.252], ["O", 0.6516, 0.0342, 0.2431], ["O", 0.4155, 0.0348, 0.7898], ["Ti", 0.2005, 0.2057, 0.7616], ["O", 0.4453, 0.4449, 0.4841], ["Ti", 0.4589, 0.0344, 0.5996], ["Ti", 0.7875, 0.0182, 0.3574], ["O", 0.6158, 0.7052, 0.8112], ["O", 0.1574, 0.1643, 0.6138], ["Ti", 0.3583, 0.2426, 0.1048], ["O", 0.7765, 0.3082, 0.2239], ["O", 0.2909, 0.8894, 0.9842], ["Ti", 0.2798, 0.9284, 0.8346], ["O", 0.3724, 0.1369, 0.992], ["O", 0.4116, 0.6274, 0.3619], ["O", 0.7776, 0.891, 0.0443], ["O", 0.3846, 0.8036, 0.7765], ["O", 0.4859, 0.0576, 0.4346], ["O", 0.3184, 0.8439, 0.3843], ["O", 0.0352, 0.7879, 0.3226], ["Si", 0.8118, 0.5951, 0.3368], ["Ti", 0.5257, 0.4804, 0.3334], ["Ti", 0.2858, 0.6969, 0.6994], ["O", 0.668, 0.7199, 0.5741], ["O", 0.2148, 0.7485, 0.5625], ["O", 0.4944, 0.1967, 0.609], ["O", 0.4335, 0.7948, 0.1956], ["O", 0.5386, 0.4127, 0.7105], ["N", 0.7465, 0.1609, 0.0384], ["O", 0.3835, 0.6377, 0.006], ["O", 0.5591, 0.0026, 0.9764], ["O", 0.1267, 0.9499, 0.4728], ["O", 0.1613, 0.8134, 0.78], ["Ti", 0.0783, 0.1921, 0.2216], ["Si", 0.0212, 0.8267, 0.7469], ["Si", 0.4789, 0.0917, 0.9044], ["Ti", 0.8406, 0.213, 0.5254], ["O", 0.9229, 0.1706, 0.6472], ["O", 0.0045, 0.9454, 0.6741], ["O", 0.7196, 0.1627, 0.4096], ["O", 0.4275, 0.6587, 0.6259], ["N", 0.6881, 0.5069, 0.3604], ["O", 0.9394, 0.8339, 0.8606], ["Ti", 0.5457, 0.3387, 0.5709], ["Si", 0.4276, 0.7674, 0.3345], ["O", 0.3166, 0.9592, 0.5892], ["O", 0.105, 0.3208, 0.813], ["Ti", 0.0347, 0.0653, 0.5783], ["O", 0.4031, 0.371, 0.0088], ["Ti", 0.0503, 0.4419, 0.4498], ["Ti", 0.5377, 0.7586, 0.6801], ["O", 0.7066, 0.3237, 0.5514], ["O", 0.0823, 0.3221, 0.3219], ["O", 0.2206, 0.5648, 0.7592], ["O", 0.736, 0.9169, 0.4648]]}, "structure_after_r2scan": {"lattice_angstrom": [[10.998, -0.27, -0.31], [-0.27, 11.231, 0.302], [-0.31, 0.302, 11.888]], "sites_fractional": [["Si", 0.2437, 0.8686, 0.4934], ["Ti", 0.0244, 0.9385, 0.3015], ["O", 0.9719, 0.6837, 0.0561], ["O", 0.0824, 0.4945, 0.1144], ["Ti", 0.0849, 0.461, 0.743], ["O", 0.0229, 0.5148, 0.8682], ["O", 0.7643, 0.7403, 0.3343], ["Ti", 0.0378, 0.6412, 0.2123], ["O", 0.9719, 0.7064, 0.6797], ["O", 0.5648, 0.4891, 0.9433], ["Si", 0.8164, 0.2643, 0.0878], ["N", 0.8853, 0.5359, 0.2449], ["O", 0.5657, 0.8183, 0.4156], ["Ti", 0.8628, 0.6114, 0.6081], ["Ti", 0.1743, 0.4186, 0.2364], ["Ti", 0.6761, 0.5539, 0.8272], ["Ti", 0.7191, 0.998, 0.0962], ["O", 0.1761, 0.2632, 0.1602], ["O", 0.1091, 0.0408, 0.2176], ["O", 0.5389, 0.54, 0.1946], ["Ti", 0.3263, 0.7624, 0.1021], ["O", 0.892, 0.3644, 0.4297], ["O", 0.5779, 0.3257, 0.3196], ["O", 0.5683, 0.9368, 0.6533], ["O", 0.4195, 0.169, 0.2286], ["O", 0.2002, 0.7039, 0.1666], ["O", 0.3385, 0.2936, 0.7969], ["N", 0.3319, 0.4292, 0.2959], ["Si", 0.7093, 0.7999, 0.442], ["O", 0.8786, 0.3664, 0.0046], ["Ti", 0.5612, 0.1583, 0.3138], ["Ti", 0.4702, 0.3448, 0.878], ["N", 0.1391, 0.5494, 0.34], ["Ti", 0.8576, 0.7582, 0.9638], ["Ti", 0.9556, 0.5131, 0.001], ["O", 0.9186, 0.6007, 0.4556], ["O", 0.9117, 0.2471, 0.2021], ["O", 0.1901, 0.4435, 0.5282], ["N", 0.9741, 0.0883, 0.3843], ["Ti", 0.2978, 0.5126, 0.4202], ["Ti", 0.7712, 0.3873, 0.2946], ["O", 0.1814, 0.0577, 0.8218], ["O", 0.7685, 0.5295, 0.7111], ["O", 0.9818, 0.4763, 0.6192], ["Ti", 0.4694, 0.5159, 0.0621], ["O", 0.5482, 0.2124, 0.9158], ["O", 0.801, 0.5957, 0.9345], ["O", 0.862, 0.9622, 0.2309], ["O", 0.6561, 0.056, 0.2422], ["O", 0.4224, 0.0209, 0.8374], ["Ti", 0.205, 0.1963, 0.7437], ["O", 0.4643, 0.4309, 0.4988], ["Ti", 0.4683, 0.0434, 0.5822], ["Ti", 0.8041, 0.0452, 0.3429], ["O", 0.6315, 0.703, 0.8009], ["O", 0.1655, 0.1525, 0.5971], ["Ti", 0.3279, 0.2283, 0.1142], ["O", 0.7136, 0.3328, 0.1532], ["O", 0.2763, 0.8822, 0.9974], ["Ti", 0.2781, 0.9271, 0.8545], ["O", 0.3538, 0.124, 0.0113], ["O", 0.4259, 0.6295, 0.3845], ["O", 0.7707, 0.8543, 0.0316], ["O", 0.3817, 0.7995, 0.8004], ["O", 0.5127, 0.0785, 0.4401], ["O", 0.3273, 0.8404, 0.3922], ["O", 0.0181, 0.7764, 0.2814], ["Si", 0.8193, 0.6083, 0.3456], ["Ti", 0.5322, 0.4748, 0.344], ["Ti", 0.2746, 0.7039, 0.6989], ["O", 0.7417, 0.7161, 0.5533], ["O", 0.2029, 0.7446, 0.5606], ["O", 0.4649, 0.1944, 0.6327], ["O", 0.4425, 0.7981, 0.2153], ["O", 0.5533, 0.419, 0.7536], ["N", 0.7841, 0.13, 0.0396], ["O", 0.3785, 0.6387, 0.0228], ["O", 0.5594, 0.9982, 0.0295], ["O", 0.124, 0.9385, 0.4481], ["O", 0.1611, 0.8121, 0.776], ["Ti", 0.0504, 0.1891, 0.265], ["Si", 0.0158, 0.8286, 0.74], ["Si", 0.4769, 0.0839, 0.9503], ["Ti", 0.8142, 0.2542, 0.5201], ["O", 0.9131, 0.1551, 0.5946], ["O", 0.0058, 0.9389, 0.6488], ["O", 0.7394, 0.1947, 0.3899], ["O", 0.429, 0.6934, 0.6344], ["N", 0.699, 0.51, 0.3733], ["O", 0.9351, 0.8379, 0.8479], ["Ti", 0.5352, 0.3438, 0.6157], ["Si", 0.4414, 0.7717, 0.3498], ["O", 0.3229, 0.9544, 0.5805], ["O", 0.0942, 0.3019, 0.7702], ["Ti", 0.036, 0.0621, 0.5477], ["O", 0.3902, 0.3647, 0.0324], ["Ti", 0.0445, 0.4626, 0.4507], ["Ti", 0.5192, 0.7921, 0.7195], ["O", 0.6891, 0.3148, 0.5884], ["O", 0.0952, 0.3213, 0.3492], ["O", 0.2278, 0.5557, 0.7414], ["O", 0.7723, 0.9333, 0.4531]]}, "run_times": ["r²SCAN and HSE06 on the channel's crystal in our DFT code (8 atoms): 8 s on 16 vCPUs (Intel Xeon).", "melt and quench of the insulator on the channel with PET-MAD, 10 runs (281 atoms): 1,160 to 2,213 s each on 16 vCPUs (AMD EPYC).", "r²SCAN relaxation of the stack in our DFT code, 10 runs (377 atoms): 191 to 463 s each on 16 vCPUs (AMD EPYC, Intel Xeon).", "melt, quench and vibrations of the glass with PET-MAD, on its energy's gradient, 6 runs (102 atoms): 2,100 to 6,416 s each on 4 vCPUs (AMD EPYC, Intel Xeon).", "r²SCAN relaxation of the glass in our DFT code, 6 runs (102 atoms): 145 to 628 s each on 16 vCPUs (AMD EPYC, Intel Xeon).", "levels of the glass in our DFT code, once with HSE06 and twice with dielectric-dependent PBE0, 6 runs (102 atoms): 297 to 388 s each on 16 vCPUs (AMD EPYC)."]}